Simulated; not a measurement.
{"formula": "Pb3AlF9·H2O", "space_group": "P-1", "property": "elastic stiffness", "method": {"name": "r²SCAN, from the stresses under strains of about 1% with the atoms relaxed, at 0 K", "program": "dft", "known_error": "In our tests of r²SCAN on semiconductors and insulators without moments, the bulk modulus was typically 6% from the measured one (167 crystals), and the shear modulus 4%, mostly too high (57)."}, "notes": ["The constants are the independent ones, in Voigt's notation, with x along a and y in the plane of a and b.", "The first three moduli are a polycrystal's, as Hill's means of Reuss's and Voigt's bounds, and they give the sound speeds and the Debye temperature. The hydrostatic bulk modulus is a single crystal's, in the limit of zero pressure. The minimum conductivity is Cahill's estimate of what vibrations alone would carry in the same solid fully disordered, at high temperature, and isn't the crystal's.", "An elastically stable crystal can still have unstable vibrations.", "The values leave out spin–orbit coupling.", "The remaining notes are on the crystal's structure and ground state.", "The gap of a halide in r²SCAN is typically 25 to 35% too narrow, by our tests.", "With spin–orbit coupling a gap in r²SCAN is usually too narrow, so it needn't be nearer the real one than the gap without."], "values": {"bulk_modulus_GPa": 55.7, "shear_modulus_GPa": 22.5, "young_modulus_GPa": 59.6, "poisson_ratio": 0.32, "elastically_stable": true, "elastic_constants_GPa": {"C11": 79.7, "C12": 43.6, "C13": 46.5, "C22": 73.1, "C23": 48.5, "C33": 80.8, "C44": 25.6, "C55": 30.1, "C66": 34.0, "C14": 10.6, "C15": -2.9, "C16": -5.1, "C24": 3.7, "C25": 0.4, "C26": 0.7, "C34": 4.9, "C35": -4.1, "C36": -3.4, "C45": -4.8, "C46": 2.1, "C56": 3.1}, "density_g_per_cm3": 6.73, "hydrostatic_bulk_modulus_GPa": 54.6, "bulk_modulus_bounds_GPa": [54.6, 56.8], "shear_modulus_bounds_GPa": [20.8, 24.3], "universal_anisotropy_index": 0.88, "bulk_over_shear_modulus": 2.47, "young_moduli_along_x_y_z_GPa": [44.4, 38.6, 42.4], "linear_compressibilities_along_x_y_z_per_TPa": [6.87, 6.6, 4.84], "longitudinal_sound_speed_km_per_s": 3.57, "transverse_sound_speed_km_per_s": 1.83, "mean_sound_speed_km_per_s": 2.05, "debye_temperature_K": 260, "minimum_lattice_thermal_conductivity_W_per_m_K": 0.73}, "structure": {"cell": {"a": 5.645, "b": 5.87, "c": 12.663, "alpha": 99.12, "beta": 93.82, "gamma": 90.72}, "sites": [["Pb", "2i", 0.1884, 0.3775, 0.1343], ["Pb", "2i", 0.2301, 0.989, 0.3834], ["Pb", "2i", 0.2533, 0.5557, 0.6192], ["Al", "2i", 0.3011, 0.1218, 0.8074], ["O", "2i", 0.1605, 0.7207, 0.0174], ["H", "2i", 0.1, 0.8395, 0.0717], ["H", "2i", 0.3287, 0.7603, 0.0144], ["F", "2i", -0.0036, 0.2595, 0.51], ["F", "2i", 0.0256, 0.9842, 0.8336], ["F", "2i", 0.1292, 0.3775, 0.7919], ["F", "2i", 0.1617, 0.369, 0.3278], ["F", "2i", 0.231, 0.0185, 0.664], ["F", "2i", 0.3687, 0.2184, 0.9474], ["F", "2i", 0.4422, 0.7234, 0.2283], ["F", "2i", 0.4654, 0.8616, 0.8076], ["F", "2i", 0.4956, 0.2506, 0.5033]], "relaxed_in": "r²SCAN", "starting_structure": "a measured one from the Crystallography Open Database"}, "ground_state": {"method": "r²SCAN", "program": "dft", "energy_above_hull_meV_per_atom": 0, "magnetic_order": "none"}, "run_times": {"this_property": ["r²SCAN relaxation in a fixed cell for the elastic constants, 13 runs (32 atoms, 50 k-points): from 23 s (1 step) to 2.3 min (9 steps) on 16 vCPUs, summing to 13 min."]}}